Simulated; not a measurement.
{"formula": "Sc2(SeO3)3", "space_group": "P6_3/m", "property": "point defect", "of": {"defect": "Hf on Sc's site"}, "method": {"name": "r²SCAN supercell at one k-point, searched from several starting structures in PBEsol, relaxed in VASP, given its energies by single points in our DFT code, corrected for its size, and set against HSE06's band edges", "program": "VASP 6.6.1 for the supercells' structures, with our DFT code for their energies, our DFT code for the band edges and the permittivity, and pydefect 0.10.1 for the correction", "known_error": "Twenty donors' levels were 0.15 eV from measured ones on average, but the seven deeper than 0.1 eV were 0.4 off and the worst 1.4; formation energies were 0.5 eV off for Schottky and Frenkel pairs, nearly all in halides, and a like calculation of neutral oxygen vacancies was 0.8 eV off. All those tests but the oxygen vacancies' had VASP's energies for the supercells, and not our DFT code's. The cells weren't relaxed again in our DFT code, which would usually change the energies only slightly. A capture's relaxation and emission peak are more sensitive to that."}, "notes": ["Charges from +1 to −1 were calculated, in a supercell of 84 atoms whose images lie 11.2 Å apart. There, at one mean-value k-point, away from Γ, VASP relaxed twelve defect structures with PBEsol, and then, with r²SCAN, the best at each charge that the defect held. A relaxation stops, often at its first step in the second functional, once it is predicted to gain under 4 meV more in the first or 8 meV in the second, and that gain is counted. One that runs out of steps may have up to 50 meV left. The size correction (after Kumagai and Oba) uses a static permittivity of 7.5 to 9.1 by axis.", "Where Hf has a partly filled d or f shell, its levels are less sure, since r²SCAN misplaces such a shell.", "Each charge's spin was chosen at a k-point that splits degenerate levels, and in PBEsol unless another came close there, so a higher one may be the true one. Only the nearest neighbours are listed, so longer bonds may be left out. HSE06 often makes so wide a gap too narrow, by a few tenths of an eV or, in the widest, by over 2 eV, so levels may lie further from one edge or both than is given, and one just inside the true gap may be missed. The edges' error also passes into the formation energies of charged states, and of those with a shallow or localised carrier.", "Spin–orbit coupling is left out, though it is strong in the 5d shell of Hf, so any level or spin that involves that shell is less sure.", "The remaining notes are on the crystal's structure and ground state.", "The gap in r²SCAN is typically 20 to 30% too narrow, by our tests."], "structure": {"cell": {"a": 8.187, "c": 7.671}, "sites": [["Sc", "4f", "1/3", "2/3", 0.0449], ["Se", "6h", 0.3018, 0.0319, 0.25], ["O", "6h", 0.1275, 0.509, 0.25], ["O", "12i", 0.1678, 0.7489, 0.5783]], "relaxed_in": "r²SCAN", "starting_structure": "a measured one from the Crystallography Open Database"}, "values": {"host_band_gap_eV": 5.71, "stable_charges": [1, -1], "transition_levels": [{"charges": "+1/-1", "above_valence_band_eV": 4.02, "below_conduction_band_eV": 1.7}], "formation_energy_with_fermi_level_at_valence_band_top_eV": {"+1": -2.05, "0": 2.13, "-1": 5.99}, "formation_energy_with_fermi_level_in_mid_gap_eV": 0.81, "growth_for_these_energies": {"favours_the_defect": "most", "chemical_potentials_from_elements_at_0_K_eV": {"Hf": -8.96, "Sc": -8.07}, "in_equilibrium_with": ["elemental Se", "solid HfO₂ from the Materials Project", "solid Hf(SeO₃)₂ (structure by analogy)"]}, "capture_of_a_carrier": {"charge_before": -1, "captures": "hole", "zero_phonon_line_eV": 3.85, "relaxation_energy_eV": 0.89, "mean_phonon_energy_meV": 79, "huang_rhys_factor": null, "classical_barrier_to_nonradiative_capture_eV": 2.45, "emission_peak_if_radiative_eV": 2.96, "emission_width_at_300_K_eV": 0.66}}, "ground_state": {"method": "r²SCAN", "program": "our DFT code", "energy_above_hull_meV_per_atom": 0, "magnetic_order": "none"}, "notes_on_the_results": {"notes": ["Aligned by the mean electrostatic potential, HSE06's valence-band top lies 0.63 eV below r²SCAN's, and its conduction-band bottom 0.58 eV above r²SCAN's, whose gap is 4.50 eV with the supercell's settings. Unless it is said below, a deep level stays put while those edges move, so its depth changes by that edge's shift.", "The formation energies and levels are from single points in our DFT code with r²SCAN, at the same k-point, on the structures that VASP relaxed: the perfect cell's and the defect's at charges of +1, 0 and −1. The elements' energies are our DFT code's too, as the chemical potentials are. The structures, the spins, the orbitals that decide which states count and the relaxation that follows a capture are VASP's. So are r²SCAN's own gap and band edges above, and the energy by which the perfect crystal traps a carrier, which therefore compares only roughly with the energies here.", "The level (+1/−1) takes more than one electron at once (negative U), and there the charge 0 lies 0.16 eV higher.", "At a charge of +1, it has 6 O at 1.99 to 2.14 Å, where Sc had 6 O at 2.02 to 2.19 Å. At a charge of −1, it has 6 O at 1.87 to 2.23 Å, where Sc had 6 O at 2.02 to 2.19 Å, and one Se atom has moved 1.0 Å away from the defect's site.", "At a charge of −1 the defect can capture a hole from the valence-band top, which frees 3.85 eV. The atoms then move, by 4.0 amu^½ Å in mass-weighted distance, and give 0.89 eV to phonons, so the emission peaks at 2.96 eV. Of that relaxation, 0.23 eV is the correction for the cell's size, mostly for the ions' polarisation beyond it. The motion and its forces are only those within the cell. By the forces that set off that motion, the phonons' mean energy is 79 meV, and so the Huang–Rhys factor is 11. That makes the band 0.63 eV wide at half its height in the cold, and 0.66 eV at 300 K. The two states' parabolas cross 2.4 eV up, which is the classical barrier to capture without light. Any error in HSE06's gap passes into these energies. This capture is at the level (0/−1), 3.85 eV above the valence-band top and 1.86 eV below the conduction-band bottom. That isn't among the levels above, since the state at a charge of 0 misses being stable by 0.16 eV where it comes nearest. In that state, with one unpaired electron and 54% of the atoms' spin on one Se, it has 6 O at 1.92 to 2.19 Å, where Sc had 6 O at 2.02 to 2.19 Å. Stiff modes rule the phonons' mean energy, and far softer ones the atoms' motion, so that Huang–Rhys factor can't be trusted. This isn't the light of a transition within Hf's own d or f shells, which wasn't calculated. The hole is taken from its band's edge, though by this method it first traps itself in this crystal, by 0.82 eV, which would lower the zero-phonon line by as much. In our tests in GaN, this method's emission peaks were 0.15 to 0.9 eV too low.", "O₂ is taken as no richer than at 1000 K and 1 bar, and all else is at 0 K. With the Fermi level less than 2.05 eV above the valence-band top its energy is below zero, so it would form until it had pushed the Fermi level back."]}, "run_times": {"this_property": ["Our DFT code, r²SCAN single point, 5 runs: from 9 s (28 atoms, 3×3×3 k-mesh) to 69 s (84 atoms, 1 k-point) on 4 vCPUs (Intel Xeon), summing to 3.5 min.", "Our DFT code, HSE06 single point with band energies (28 atoms, 3×3×3 k-mesh, bands at 1 k-point): 2.0 min on 16 vCPUs (Intel Xeon).", "Our DFT code, r²SCAN single point with band energies (28 atoms, 4×4×4 k-mesh, bands at 4 k-points): 30 s on 4 vCPUs (Intel Xeon).", "Our DFT code, r²SCAN DFPT Γ-point phonons, permittivity and Born charges with their ground state (28 atoms, 3×3×3 k-mesh, further k-points of its own for the field's response): 78 s on 16 vCPUs (AMD EPYC).", "pydefect, finite-size charge corrections, 12 runs: 2 to 3 s each on 4 vCPUs (AMD EPYC), summing to 25 s.", "Its runs, timed or not, include those on the perfect crystal, and any on an element, but not those behind its hull of competing phases."]}}